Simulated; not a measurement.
{"formula": "AgMgCl4", "space_group": "P2_1/c", "property": "magnetic ground state among collinear orders", "method": {"name": "r²SCAN+rVV10", "program": "dft", "known_error": "On insulators without a U in our tests, it told rightly whether a magnet has a net moment or is an antiferromagnet in 124 of 135, missed measured ordered moments by 0.4 μB on average, and gave an order to 9 of 22 that really have none. Its competing phases and elements may have used any of our builds. Put on one zero, their energies agreed within 0.13 meV per atom in nine of ten, but about one magnetic run in fifty ended in another state."}, "notes": ["The moments are spins alone, and a site's is that within a sphere whose radius is about 0.4 of its atom's shortest bond.", "A label such as Cl1 counts that element's sites, in the structure's order.", "Without a U, the gap in r²SCAN+rVV10 of a compound with moments on an open d shell can be several times too narrow."], "caution": "Some of these results are doubtful; see the notes after them.", "structure": {"cell": {"a": 6.329, "b": 3.728, "c": 13.366, "beta": 119.97}, "sites": [["Ag", "2a", 0, 0, 0], ["Mg", "2d", 0.5, 0, 0.5], ["Cl", "4e", 0.0546, 0.0674, 0.3741], ["Cl", "4e", 0.4569, 0.501, 0.6179]], "relaxed_in": "r²SCAN+rVV10", "starting_structure": "a calculated one from the Alexandria database"}, "values": {"magnetic_order": "antiferromagnetic", "kind_of_order_is_decided_in_this_method": true, "net_moment_μB_per_formula_unit": 0.0, "site_moments_μB": {"Ag": [0.37, -0.37], "Cl1": [0.13, -0.13], "Cl2": [0.11, -0.11]}, "list_of_orders": [{"order": "the ground state's order (spins opposed in none of the Ag–Ag pairs at 3.73 Å, all at 6.34 Å and all at 6.76 Å)", "energy_meV_per_magnetic_atom": -5.5}, {"order": "spins opposed in all of the Ag–Ag pairs at 3.73 Å, none at 6.34 Å and half at 6.76 Å", "energy_meV_per_magnetic_atom": -5.2}, {"order": "spins opposed in none of the Ag–Ag pairs at 3.73 Å, all at 6.34 Å and half at 6.76 Å", "energy_meV_per_magnetic_atom": -4.3}, {"order": "spins opposed in none of the Ag–Ag pairs at 3.73 Å, all at 6.34 Å and none at 6.76 Å", "energy_meV_per_magnetic_atom": -3.1}, {"order": "parallel spins", "energy_meV_per_magnetic_atom": 0}]}, "ground_state": {"method": "r²SCAN+rVV10", "program": "dft", "energy_above_hull_meV_per_atom": 27}, "notes_on_the_results": {"notes": ["By their coarse meshes of k-points, the list's energies can be several meV off.", "Spins are parallel out to 3.73 Å, and opposed in all of the Ag–Ag pairs at 6.33 Å and in all at 6.78 Å. The spins form alternating (100) layers, 5.5 Å apart.", "This is the lowest state found from 14 collinear starts. The list's distances and energies, per Ag, are from rougher runs with fewer k-points, on the structure relaxed from parallel spins. With the two compared states relaxed and with the full k-points, this state lies 5.6 meV per Ag below parallel spins. The list leaves out further states, from +1.0 up."]}}